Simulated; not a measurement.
{"formula": "LiBa2ReN4", "space_group": "P2_1/m", "property": "Bader charges", "method": {"name": "r²SCAN, with Bader's analysis of the density", "program": "our DFT code", "known_error": "In our tests on over 100 crystals, our DFT code's and VASP's mean charges of an element differed by 0.01 e in the median, and by about 0.3 e at most, in perchlorates, where our DFT code's match a calculation with all the electrons."}, "notes": ["Sites are numbered by element in the order of the structure's list, and are given only where an element's atoms differ by 0.05 e or more.", "A Bader charge is not an oxidation state: in a salt it's usually smaller, and in an alloy it also counts how the atoms share the space.", "Our own script averages the atoms' charges, and gives any maximum of the density on a bond between two like atoms of a non-metal or metalloid to those atoms.", "The values leave out spin–orbit coupling.", "The remaining notes are on the crystal's structure and ground state.", "The gap in r²SCAN is typically 20 to 30% too narrow, by our tests."], "structure": {"cell": {"a": 6.54, "b": 6.002, "c": 7.485, "beta": 109.71}, "sites": [["Li", "2e", 0.15, 0.25, 0.3644], ["Ba", "2e", 0.6912, 0.25, 0.4217], ["Ba", "2e", 0.7647, 0.25, 0.946], ["Re", "2e", 0.2073, 0.25, 0.7861], ["N", "2e", 0.3727, 0.25, 0.0337], ["N", "2e", 0.3793, 0.25, 0.6343], ["N", "4f", 0.032, 0.0077, 0.7347]], "relaxed_in": "r²SCAN", "starting_structure": "a calculated one from the Materials Project"}, "values": {"mean_charges_e": {"Li": 0.88, "Ba": 1.47, "Re": 2.17, "N": -1.5}, "charges_of_unlike_sites_e": {"N1": -1.4, "N2": -1.57, "N3": -1.5}, "mean_basin_volumes_Å3": {"Li": 3.4, "Ba": 25.0, "Re": 12.5, "N": 18.1}}, "ground_state": {"method": "r²SCAN", "program": "our DFT code", "energy_above_hull_meV_per_atom": 0, "magnetic_order": "none"}, "run_times": {"this_property": ["Our DFT code, r²SCAN single point with Bader charges (16 atoms, 150 k-points): 9 s on 16 vCPUs (AMD EPYC)."]}}